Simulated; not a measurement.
{"formula": "In2SiF6", "space_group": "Fmmm", "property": "refractive index and optical absorption", "method": {"name": "r²SCAN+rVV10 by independent particles, moved to HSE06's gap, without excitons, local fields, phonons or spin–orbit coupling", "program": "dft", "known_error": "In our tests on 54 crystals with direct gaps over 1.2 eV, it missed the refractive index measured below the gap by 3% on average, while Abbe numbers were about a quarter too high, and absorption near the edge was often only half the measured."}, "notes": ["Local fields would lower the index and the absorption most for light polarised perpendicular to its layers. In our tests on four layered semiconductors, that index less the one within the layers was 0.2 to 0.6 too high, so a large birefringence may be half the real one, and a small one many times too small or of the wrong sign.", "The onsets share the error of HSE06's gap. In our tests on 31 oxides and halides of Zn, Cd, Ga, In, Ge, Sn or Sb, HSE06's gap was nearly always narrower than the measured one, by 0.55 eV on average.", "Coordinates of k are in the reciprocal axes of the conventional cell.", "The remaining notes are on the crystal's structure and ground state.", "The gap of a halide in r²SCAN+rVV10 is typically 25 to 35% too narrow, by our tests."], "structure": {"cell": {"a": 6.041, "b": 7.084, "c": 13.273}, "sites": [["In", "8i", 0, 0, 0.3417], ["Si", "4a", 0, 0, 0], ["F", "8g", 0.2837, 0, 0], ["F", "16m", 0, 0.1666, 0.0906]], "relaxed_in": "r²SCAN+rVV10", "starting_structure": "a guess, made by putting other elements into another crystal's structure, and relaxing or resizing it with learned potentials"}, "values": {"refractive_index_at_long_wavelengths": 1.84, "electronic_permittivity": 3.39, "refractive_index_at_589_nm": 1.93, "refractive_index_at_589_nm_by_polarisation": {"along a": 2.11, "along b": 1.84, "along c": 1.84}, "birefringence_at_long_wavelengths": 0.187, "birefringence_at_589_nm": 0.277, "abbe_number": 12, "onset_of_direct_absorption_at_1_per_μm_eV": 3.77, "onset_above_band_gap_eV": 0.75, "onset_of_direct_absorption_at_10_per_μm_eV": 3.77, "direct_absorption_at_589_nm_per_μm": 0, "efficiency_of_an_ideal_solar_cell_0.5_μm_thick_by_direct_absorption_percent": 0.3}, "ground_state": {"method": "r²SCAN+rVV10", "program": "dft", "energy_above_hull_meV_per_atom": 0, "magnetic_order": "none"}, "notes_on_the_results": {"notes": ["Every transition is moved up by 0.53 eV, which makes the least direct gap 3.77 eV, as in HSE06. The band gap in HSE06 is 3.02 eV, and without phonons nothing is absorbed between the two.", "The transition across r²SCAN+rVV10's least direct gap, at a point near k = (0, 1, 0.4), is allowed: its Kane energy 2|p|²/m is 3.63 eV, as a mean over polarisations (11 along a, 0.00 along b and 0.00 along c).", "Some polarisation reaches 1 per μm at 3.77 eV, and at 4.20 eV all of them do, a spread of 0.43 eV. By axis, it is first reached at 3.77 eV along a, 4.01 eV along b and 4.20 eV along c.", "Up to 11 eV, the mean ε₂, smoothed, has peaks of 3.5 at 3.9 eV, 6.1 at 5.3 eV and 1.6 at 8.1 eV.", "Sunlight (AM1.5G) offers 1.8 mA/cm² above the band gap of 3.02 eV, of which a film 500 nm thick on a mirror, with no reflection at its front, absorbs 0.1 by direct transitions. With only the radiative loss of a perfect absorber with that gap, a film's efficiency would be 0.3%. With so indirect a gap a real film also absorbs with a phonon's help, as silicon does, and could be far more efficient.", "The remaining notes are on the crystal's structure and ground state.", "The crystal's relaxation began in space group C2/m with 9 atoms in the primitive cell, and ended within 0.03 Å of the higher symmetry of space group Fmmm."]}, "run_times": {"this_property": ["HSE06 single point with band energies (9 atoms, 72 k-points, bands at 4 k-points): 16 s on 16 vCPUs (AMD EPYC).", "r²SCAN+rVV10 single point with independent-particle optics, 2 runs (9 atoms, 120 k-points): 16 s (1 k-point for the optics, 16 empty bands) and 3.8 min (30 empty bands) on 4 vCPUs (AMD EPYC).", "Together these used 21 vCPU-minutes."]}}